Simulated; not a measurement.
{"formula": "Hf2TiS6", "space_group": "C2/m", "property": "large polarons", "method": {"name": "r²SCAN+rVV10, by Fröhlich's model and Feynman's solution of it, from the band masses, the Born charges and the vibrations at Γ, with the response to a field in r²SCAN", "program": "dft", "known_error": "In our tests on six simple semiconductors and halides, the electrons' coupling lay within 20% of the value that follows from measurements in five (listed by Devreese, arXiv:cond-mat/0004497) and was half of it in CuCl (whose measured phonon we took from memory), and holes, edges of d or f bands and compounds of Pb, Bi or Po weren't tested."}, "notes": ["Spin–orbit coupling is left out. Where an edge is made of the levels of Hf, other than s levels, it can change that carrier's mass severalfold, and the other values change with the mass.", "Masses are in electron masses, at the polar phonons' energy from each band edge, and α is the Fröhlich coupling. The model leaves out short-range forces, which can trap a carrier whatever its α.", "Here k is in the reciprocal vectors of the cell that is given."], "caution": "Some of these results are doubtful; see the notes after them.", "values": {"electron_frohlich_coupling": null, "electron_polaron_binding_meV": null, "electron_polaron_mass_m_e": null, "hole_frohlich_coupling": null, "hole_polaron_binding_meV": null, "hole_polaron_mass_m_e": null, "mean_longitudinal_polar_phonon_meV": 30}, "structure": {"cell": {"a": 13.21, "b": 3.564, "c": 8.495, "beta": 105.65}, "sites": [["Hf", "4i", 0.3342, 0, 0.6719], ["Ti", "2a", 0, 0, 0], ["S", "4i", 0.0262, 0, 0.2949], ["S", "4i", 0.306, 0, 0.3623], ["S", "4i", 0.3689, 0, 0.9778]], "relaxed_in": "r²SCAN+rVV10", "starting_structure": "a calculated one from the Alexandria database"}, "ground_state": {"method": "r²SCAN+rVV10", "program": "dft", "energy_above_hull_meV_per_atom": 14, "magnetic_order": "none"}, "notes_on_the_results": {"notes": ["ε∞ is 9.45 and ε₀ is 95.8, and 1/ε∞ − 1/ε₀, as a mean over directions, is 0.0909. The longitudinal polar modes that screen most lie between 11 and 44 meV. One mean stands for them only roughly.", "Electrons, at the zone-boundary point k = (0, 0, 0.5): the conductivity mass is 0.72, and α uses ⟨√m⟩² = 1.3. Summed over the polar modes, α is 2.19, and with a mean phonon of 30 meV the length √(ħ/2mω) is 10.0 Å. The polaron is bound by 67.9 meV, and its mass is 1.4. With the band's anisotropy, the coupling is taken to add to the polaron's mass as α = 3.08 would in a round band. By direction and band, the masses run from about 0.33 to 21 or more, so one mass stands for them only roughly. None of these numbers for the electrons counts as a value, since in r²SCAN+rVV10 another valley at Γ, or a flat stretch of the band, lies within 0.05 eV of their edge, and the model leaves that out.", "Holes, at a point near k = (0.17, 0, 0.17): the conductivity mass is 0.75, and α uses ⟨√m⟩² = 1.1. Summed over the polar modes, α is 1.96, and with a mean phonon of 32 meV the length √(ħ/2mω) is 10.4 Å. The polaron is bound by 64.2 meV, and its mass is 1.6. With the band's anisotropy, the coupling is taken to add to the polaron's mass as α = 3.35 would in a round band. By direction and band, the masses run from about 0.28 to 5.0 or more, so one mass stands for them only roughly. None of these numbers for the holes counts as a value, since in r²SCAN+rVV10 another valley at a point near k = (0.01, 0.1, 0.01), or a flat stretch of the band, lies within 0.05 eV of their edge, and the model leaves that out.", "With so narrow a calculated gap, ε∞ and a light band's mass can be far off, and the polarons' values with them.", "The remaining notes are on the crystal's structure and ground state.", "At its size, the gap in r²SCAN+rVV10 is typically 20 to 40% too narrow, by our tests, and can be under half the real one."]}, "run_times": {"this_property": ["r²SCAN+rVV10 finite-difference Γ-point phonons with their ground state, 2 runs (9 atoms): 1.8 min (225 k-points) and 6.5 min (960 k-points) on 16 vCPUs (AMD EPYC).", "r²SCAN DFPT permittivity and Born charges with their ground state (9 atoms, 225 k-points, further k-points of its own for the field's response): 39 s on 16 vCPUs (AMD EPYC).", "r²SCAN+rVV10 single point with band energies, 2 runs (9 atoms, 120 k-points): 9 s (bands at 105 k-points) and 9 s (bands at 197 k-points) on 16 vCPUs (AMD EPYC).", "r²SCAN+rVV10 single point with band energies, 6 runs (9 atoms, 120 k-points): from 10 s (bands at 1 k-point) to 15 s (bands at 26 k-points) on 4 vCPUs (AMD EPYC), summing to 80 s.", "Together these used 2.6 vCPU-hours."]}}